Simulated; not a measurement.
{"formula": "YAg2O4", "space_group": "C2/c", "property": "band gap", "method": {"name": "HSE06, without phonons or spin–orbit coupling", "program": "dft", "known_error": "We have no test on such magnets, and in our tests on 44 magnetic insulators of 3d metals HSE06 missed the measured gap by 0.7 eV on average."}, "notes": ["Whether the gap is direct is judged in the zone of the magnetic cell, which is twice as large as the crystal's primitive cell and folds its bands.", "The remaining notes are on the crystal's structure and ground state.", "r²SCAN can choose the wrong magnetic order, or give one to a crystal that really has none."], "structure": {"cell": {"a": 8.176, "b": 10.045, "c": 5.866, "beta": 133.07}, "sites": [["Ag", "4a", 0, 0, 0], ["Ag", "4c", 0.25, 0.25, 0], ["Y", "4e", 0, 0.3751, 0.25], ["O", "8f", 0.1686, 0.1838, 0.2335], ["O", "8f", 0.1842, 0.4288, 0.0798]], "relaxed_in": "r²SCAN", "starting_structure": "a calculated one from the Open Quantum Materials Database"}, "values": {"band_gap_eV": 1.62, "gap_type": "indirect", "least_direct_gap_eV": 1.71, "sizes_of_the_largest_moments_within_atomic_spheres_μB": {"Ag": 0.45, "O": 0.14}}, "ground_state": {"method": "r²SCAN", "program": "dft", "energy_above_hull_meV_per_atom": 0, "band_gap_eV": 0.48, "magnetic_order": "antiferromagnetic"}, "run_times": {"this_property": ["HSE06 single point with band energies (28 atoms, 18 k-points, bands at 8 k-points, spin-polarised): 97 s on 16 vCPUs (AMD EPYC)."]}}